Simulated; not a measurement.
{"formula": "TiAg", "space_group": "P4/nmm", "property": "electric field gradients and quadrupole couplings", "method": {"name": "r²SCAN", "program": "dft", "known_error": "In our tests on 74 crystals, 83 quadrupole couplings of various elements lay typically 10% from the measured ones, and within 25% four times in five, though small ones can be far off."}, "notes": ["The gradients are for atoms at rest. Vzz is the tensor's principal value of largest size. A coupling is the size of eQVzz/h, for the isotope's tabulated quadrupole moment Q (Stone, IAEA, INDC(NDS)-0833, 2021)."], "caution": "Some of these results are doubtful; see the notes after them.", "values": {"sites": {"Ti": {"Vzz_1e21_V_per_m2": -0.06, "asymmetry": 0.0, "Vzz_axis": "along c", "isotope": "49Ti", "quadrupole_coupling_size_MHz": 0.382, "highest_NQR_line_MHz": 0.082}, "Ag": {"Vzz_1e21_V_per_m2": -1.09, "asymmetry": 0.0}}}, "structure": {"origin_choice": 2, "cell": {"a": 2.898, "c": 8.16}, "sites": [["Ti", "2c", 0.25, 0.25, 0.1158], ["Ag", "2c", 0.25, 0.25, 0.6274]], "relaxed_in": "r²SCAN", "starting_structure": "a calculated one from the Materials Project"}, "ground_state": {"method": "r²SCAN", "program": "dft", "energy_above_hull_meV_per_atom": 0, "magnetic_order": "none"}, "notes_on_the_results": {"notes": ["At Ti, a coarser mesh of k-points changes the gradient by 20%.", "At Ag, a coarser mesh of k-points may change the gradient by up to a quarter, or by 0.04 × 10²¹ V/m² where it is small."]}, "run_times": {"this_property": ["r²SCAN single point with electric field gradients (4 atoms, 14,400 k-points): 12 s on 16 vCPUs (AMD EPYC).", "r²SCAN single point with electric field gradients (4 atoms, 5,488 k-points): 26 s on 4 vCPUs (Intel Xeon).", "Together these used 4.9 vCPU-minutes."]}}